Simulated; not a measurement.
{"formula": "BaBr2", "space_group": "P-62m", "property": "dielectric response", "method": {"name": "r²SCAN perturbation theory for the field, and r²SCAN+rVV10 finite displacements for the vibrations, at 0 K", "program": "dft", "known_error": "In our tests against measurements, in r²SCAN, electronic permittivities of main-group and closed-shell compounds were typically 4% too high (65 crystals), and static ones under 20 were 4% off (85, mostly measured at room temperature)."}, "notes": ["The indices and the reflectance, at normal incidence, hold well below the gap and above the vibrations, and the polarisability is by Clausius and Mossotti's relation. A single permittivity is a mean over directions, and the single index and the reflectance follow from the mean electronic permittivity. The principal indices are listed lowest first, and the birefringence is their spread.", "Tensors have x along a and y in the plane of a and b, and a Born tensor is that of the atom at its site's listed position, with a row for each direction of the field. An element's sites are numbered in the structure's order.", "The listed frequencies are harmonic, at Γ and transverse, with each degenerate set given once. Stability away from Γ wasn't calculated.", "The static permittivity is for a cell that keeps its shape, so it leaves out any part from a piezoelectric strain.", "The remaining notes are on the crystal's structure and ground state.", "The gap of a halide in r²SCAN+rVV10 is typically 25 to 35% too narrow, by our tests."], "values": {"static_permittivity": 10.2, "electronic_permittivity": 3.51, "ionic_permittivity": 6.71, "refractive_index": 1.87, "principal_refractive_indices": [1.857, 1.882, 1.882], "birefringence": 0.026, "reflectance_below_the_gap": 0.092, "electronic_polarisability_Å3_per_formula_unit": 10.9, "static_permittivity_tensor": [[9.33, 0, 0], [0, 9.33, 0], [0, 0, 12.0]], "electronic_permittivity_tensor": [[3.54, 0, 0], [0, 3.54, 0], [0, 0, 3.45]], "born_charges_e": [{"site": "Ba1", "mean": 2.66, "tensor": [[2.53, 0, 0], [0, 2.53, 0], [0, 0, 2.91]]}, {"site": "Ba2", "mean": 2.68, "tensor": [[2.82, 0.03, 0], [-0.03, 2.82, 0], [0, 0, 2.4]]}, {"site": "Br1", "mean": -1.35, "tensor": [[-1.15, 0, 0], [0, -1.49, 0], [0, 0, -1.4]]}, {"site": "Br2", "mean": -1.33, "tensor": [[-1.52, 0, 0], [0, -1.29, 0], [0, 0, -1.17]]}], "infrared_active_frequencies_cm-1": [44, 63, 79, 89, 92, 96, 126, 132, 133], "permittivity_that_each_adds": [1.62, 1.59, 0.0, 1.04, 1.25, 0.08, 0.7, 0.2, 0.24], "other_optical_frequencies_cm-1": [43, 69, 80, 82, 100, 116, 145], "highest_polar_longitudinal_frequency_cm-1": 164}, "measured": ["Measured on BaBr2 (Pnma): refractive index 1.793 (at 589 nm).", "Measured on BaBr2 (orthorhombic, Pnma): refractive index 1.75 (at 589 nm).", "Measured on BaBr2 (Pnma): refractive index 1.75 (single value)."], "structure": {"cell": {"a": 8.482, "c": 4.826}, "sites": [["Ba", "1a", 0, 0, 0], ["Ba", "2d", "1/3", "2/3", 0.5], ["Br", "3f", 0.4093, 0, 0], ["Br", "3g", 0.7435, 0, 0.5]], "relaxed_in": "r²SCAN+rVV10", "starting_structure": "a calculated one from the Materials Cloud three-dimensional crystals database, as copied in the data set Massive Atomic Diversity"}, "ground_state": {"method": "r²SCAN+rVV10", "program": "dft", "energy_above_hull_meV_per_atom": 0, "magnetic_order": "none"}, "notes_on_the_results": {"notes": ["Of the 6.71 that the ions add to the mean permittivity, 1.62 comes from the vibration at 44 cm⁻¹ (kinetic energy 79% Ba and 21% Br), 1.59 from that at 63 cm⁻¹ (87% Br and 13% Ba) and 1.25 from that at 92 cm⁻¹ (69% Br and 31% Ba). The polar vibrations' mean frequency, weighted by what each adds and taken over inverse squares, is 65 cm⁻¹.", "The lowest optical vibration's kinetic energy is 100% Ba, and the highest one's 100% Br."]}, "run_times": {"this_property": ["r²SCAN+rVV10 finite-difference Γ-point phonons with their ground state (9 atoms, 45 k-points): 42 s on 16 vCPUs (Intel Xeon).", "r²SCAN DFPT permittivity and Born charges with their ground state (9 atoms, 45 k-points, further k-points of its own for the field's response): 28 s on 4 vCPUs (AMD EPYC).", "Together these used 13 vCPU-minutes."]}}